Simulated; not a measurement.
{"formula": "PdCuAl2", "space_group": "Fm-3m", "property": "Bader charges", "method": {"name": "r²SCAN, with Bader's analysis of the density", "program": "our DFT code", "known_error": "In our tests on over 100 crystals, our DFT code's and VASP's mean charges of an element differed by 0.01 e in the median, and by about 0.3 e at most, in perchlorates, where our DFT code's match a calculation with all the electrons."}, "notes": ["A Bader charge is not an oxidation state: in a salt it's usually smaller, and in an alloy it also counts how the atoms share the space.", "Our own script averages the atoms' charges, and gives any maximum of the density on a bond between two like atoms of a non-metal or metalloid to those atoms.", "Electrons between the atoms, as in an electride, count as an atom's unless the density has a maximum there."], "structure": {"cell": {"a": 6.014}, "sites": [["Pd", "4a", 0, 0, 0], ["Cu", "4b", 0.5, 0.5, 0.5], ["Al", "8c", 0.25, 0.25, 0.25]], "relaxed_in": "r²SCAN", "starting_structure": "a calculated one from the Alexandria database"}, "values": {"mean_charges_e": {"Pd": -2.46, "Cu": -0.93, "Al": 1.69}, "mean_basin_volumes_Å3": {"Pd": 24.1, "Cu": 15.9, "Al": 7.1}}, "ground_state": {"method": "r²SCAN", "program": "our DFT code", "energy_above_hull_meV_per_atom": 23, "magnetic_order": "none"}, "run_times": {"this_property": ["Our DFT code, r²SCAN single point with Bader charges (4 atoms, 16×16×16 k-mesh): 10 s on 4 vCPUs (Intel Xeon)."]}}